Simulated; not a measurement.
{"formula": "K2NaCoH6", "space_group": "Fm-3m", "property": "effective masses", "method": {"name": "r²SCAN without spin–orbit coupling or phonons, as the bare bands' conductivity masses, averaged over each edge's carriers at 300 K", "program": "The DFT code and BoltzTraP2 26.3.1"}, "notes": ["The distance to the next band is the least at one k-point, among the states within 0.1 eV of the edge.", "Values are capped at 50 mₑ. A heavier mass is only rough, and the interpolation's noise can make it far too light.", "The remaining notes are on the crystal's structure and ground state.", "The gap in r²SCAN is typically 20 to 30% too narrow, by our tests."], "caution": "Some of these results are doubtful; see the notes after them.", "values": {"electron_mass_mₑ": 0.73, "electron_density_of_states_mass_mₑ": 1.5, "effective_density_of_conduction_states_at_300_K_per_cm3": 4.6e+19, "conduction_bottom_at": "X", "distance_to_the_next_conduction_band_eV": 2.32, "hole_mass_mₑ": "over 50", "hole_density_of_states_mass_mₑ": "over 50", "valence_top_at": "W", "distance_to_the_next_valence_band_eV": 0.0}, "structure": {"cell": {"a": 7.83}, "sites": [["K", "8c", 0.25, 0.25, 0.25], ["Na", "4a", 0, 0, 0], ["Co", "4b", 0.5, 0.5, 0.5], ["H", "24e", 0.2998, 0, 0]], "relaxed_in": "r²SCAN", "starting_structure": "a calculated one from the Open Quantum Materials Database"}, "ground_state": {"method": "r²SCAN", "program": "dft", "energy_above_hull_meV_per_atom": 3, "magnetic_order": "none"}, "notes_on_the_results": {"notes": ["The valence band comes within 0.02 eV of its top at X too.", "Holes, whose edge lies at W: 130 mₑ in all directions. Their band comes within 0.02 eV of that edge at X, where the gap counts as direct. Their density-of-states mass, with all bands and valleys, is 93 mₑ. At the edge's own wavevector, the next band lies 0.04 eV lower. Among the states within 0.1 eV of the edge, that vertical distance falls to zero.", "With spin–orbit coupling the valence top is at Γ, so the holes' masses may differ from these.", "The gap of these bands, 2.04 eV, is well under HSE06's with spin–orbit coupling, 3.99, but HSE06 can overstate the gaps of such compounds, so either may be the nearer."], "on_the_method": {"known_error": "We have no test on bands as narrow as its holes', whose masses depend strongly on the functional, and whose real carriers often hop as small polarons."}}, "run_times": {"this_property": ["r²SCAN single point with band energies, 4 runs (10 atoms, 4×4×4 k-mesh): from 8 s (bands at 73 k-points) to 12 s (bands at 64 k-points) on 4 vCPUs (Intel Xeon), summing to 37 s.", "r²SCAN single point with band energies, 2 runs (10 atoms, 4×4×4 k-mesh, bands at 320 k-points): 7 to 8 s each on 16 vCPUs (Intel Xeon).", "BoltzTraP2, band interpolation and Boltzmann transport (10 atoms, 4 bands, 135 irreducible k-points): 4 s on 4 vCPUs (AMD EPYC).", "Together these used 6.7 vCPU-minutes."]}}